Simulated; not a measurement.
{"formula": "Ca2ZrO4", "space_group": "Pbam", "property": "a calculation that gave no result", "of": {"calculation": "a search for hops in a learned potential", "settings": {"ion": "O", "by": "interstitial"}}, "method": {"name": "a search for hops in a learned potential, for the crystal as relaxed in r²SCAN", "program": "UPET 0.3.1, and the DFT code"}, "notes": ["The remaining notes are on the crystal's structure and ground state.", "The gap in r²SCAN is typically 20 to 30% too narrow, by our tests."], "caution": "Some of these results are doubtful; see the notes after them.", "structure": {"cell": {"a": 5.716, "b": 9.854, "c": 3.289}, "sites": [["Ca", "4g", 0.0667, 0.3197, 0], ["Zr", "2b", 0, 0, 0.5], ["O", "4g", 0.2293, 0.0439, 0], ["O", "4h", 0.1389, 0.8055, 0.5]], "relaxed_in": "r²SCAN", "starting_structure": "a calculated one from the Open Quantum Materials Database"}, "ground_state": {"method": "r²SCAN", "program": "dft", "energy_above_hull_meV_per_atom": 0, "magnetic_order": "none"}, "notes_on_the_results": {"notes": ["No barrier is given for interstitial O, since the search in the learned potential failed to reach the saddle of a hop that may decide the barrier, and a second search, in PET-OMat, gave no sound path either. So DFT had no sound path to calculate. The search ran in the learned potential PET-MAD, in a supercell of 56 atoms that repeats every 8.7 Å, with the crystal's lattice held. The interstitial and its saddles were then relaxed again in a cell of 224 atoms (15.1 Å), whose energies are given. The potential has no notion of charge. The interstitial can rest in several forms. Form A is at (0.35, 0.03, 0.29), with 1 Zr at 2.16 Å and 1 O at 1.47 Å. Form B, which is 0.60 eV higher, is at (0.31, 0.19, 0.40), with 3 Ca at 2.16 to 2.44 Å and 1 O at 1.45 Å. Form C, which is 0.70 eV higher, is at (0.19, 0.40, 0.50), with 1 Zr at 2.11 Å, 2 Ca at 2.17 Å and 1 O at 1.47 Å. Form D, which is 0.69 eV higher, is at (0.01, 0.21, 0.50), with 1 Zr at 2.14 Å, 2 Ca at 2.19 Å and 1 O at 1.44 Å. Energies are counted from the interstitial's lowest form. The interstitial's lowest hops are one from form A to form A, in which 2 atoms move together, by 1.19 and 1.19 Å, with its saddle at 0.02 eV; one from form D to form C, in which 2 atoms move together, by 1.38 and 0.84 Å, at 0.73 eV; one from form B to form C, in which 2 atoms move together, by 1.38 and 1.19 Å, at 0.81 eV; one from form A to form B, in which 2 atoms move together, by 3.33 and 1.19 Å, at 0.97 eV; one from form B to form D, in which 2 atoms move together, by 1.19 and 0.84 Å, at 0.98 eV. Of 40 candidate hops, 9 were followed to a saddle. As the potential relaxes them, without DFT, the hops that it followed to a saddle cross the crystal along c at 0.97 eV, which fails a check and may be far off. That figure doesn't count as a value. Halfway along, and roughly relaxed by the potential in the smaller cell, one hop whose saddle wasn't reached lies at 0.02 eV. The search broke down there, so that is no result. Every barrier, place, length and energy here, but the perfect crystal's, comes from structures that the learned potential relaxed and DFT didn't. Fixed settings of the search for hops, unless a run says otherwise: BFGS relaxes the defect's forms to 0.015 eV/Å or for 150 steps, whichever comes first. A band starts with 5 to 9 images between its ends, and has springs of 1 eV/Å² and the improved tangent. FIRE moves it to 0.3 eV/Å or for 25 steps, and then, with its top image climbing and looser limits for the others, to 0.04 eV/Å or for 80 steps. A band that passes a resting place is split there. A top image that hasn't settled is then moved on its own, by BFGS. A hop is given up if its ends relax to other places, if over 0.12 eV/Å is left on its top image, or if an atom jumps over 2.2 Å between images. In a larger cell BFGS relaxes each form and saddle to 0.01 eV/Å or for 110 steps, with a saddle kept from moving along its band. Any band still running 120 minutes into the search is stopped, and so is any relaxation at 180 minutes. Within one search, any second potential only recalculates the energies, with no atom moved, and its figures aren't given here.", "In hindsight, the atoms don't move in step in the hop whose moves are 1.19 and 1.19 Å, though they're said to move together. At the top of its path, at least one of them has under a third of the fastest one's pace, for the length of its move.", "The remaining notes are on the crystal's structure and ground state.", "Learned potentials relaxed some other structures of this formula and put them higher, and DFT didn't calculate them, so one may still be lower."]}, "run_times": {"this_calculation": ["The learned potential PET-MAD, relaxations and nudged elastic bands for an interstitial's hops (57 atoms, at least 9 paths, minima and saddles relaxed again with 225 atoms): 44 min on 16 vCPUs (AMD EPYC).", "The learned potential PET-OMat, relaxations and nudged elastic bands for an interstitial's hops (57 atoms, at least 11 paths, minima and saddles relaxed again with 225 atoms): 40 min on 16 vCPUs (Intel Xeon).", "Together these used 22 vCPU-hours."]}}